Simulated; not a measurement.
{"formula": "CoIr", "space_group": "P-6m2", "property": "optical response and colour of a metal", "method": {"name": "r²SCAN", "program": "dft", "known_error": "In our tests on 21 metals, its reflectance near 633 nm missed the measured one by 4 percentage points in the median, but by 19 to 28 in copper, TiN and AuAl₂, and in an earlier test by 38 in VN."}, "notes": ["The spectrum is that of independent particles, without local fields or spin–orbit coupling. The free electrons' damping isn't calculated, but taken as 0.1 eV. The transitions between bands are smeared by 0.1 eV, and their lifetimes, which would smooth peaks and dips, are left out.", "A reflectance is a flat surface's at normal incidence, and the colour is that of its mirror reflection in daylight. They and ε are means over polarisations. The film is free-standing and has that mean ε, and the sunlight is AM1.5G. The sphere is far smaller than the wavelength, and a value for a range is a mean over photon energy.", "These are the figures of the magnetic order that is given, and can change much with that order. The plasma energy and colour can be far off if the moments are false.", "The lowest plasmon is taken as the first energy at which ε₁ rises through zero with an ε₂ under 2, or under 5 if that zero is sharp. The strongest peak of energy loss can lie far higher. Over 8 eV ε₁ often grazes zero, so the plasmon can be many eV wide, and another zero could have counted. Its energy hasn't been tested against measurement.", "The remaining notes are on the crystal's structure and ground state.", "r²SCAN puts the magnetic metals Cr, Fe and Co too low in energy beside many of their compounds, so one that has been made can seem unstable, most of all where that element is among its competing phases.", "r²SCAN can give a metal moments that are too large, or that the real one lacks, and can choose the wrong order."], "structure": {"cell": {"a": 2.668, "c": 4.183}, "sites": [["Co", "1a", 0, 0, 0], ["Ir", "1d", "1/3", "2/3", 0.5]], "relaxed_in": "r²SCAN", "starting_structure": "a calculated one from the Materials Project"}, "values": {"unscreened_plasma_energy_of_free_electrons_eV": 6.29, "least_unscreened_plasma_energy_over_polarisations_eV": 5.21, "polarisation_of_plasmon_and_onset": "across c", "lowest_plasmon_eV": 14.15, "interband_onset_eV": null, "reflectance_percent": {"450 nm": 69, "550 nm": 69, "633 nm": 68, "650 nm": 69}, "permittivity_at_633_nm": {"ε1": -9.0, "ε2": 41}, "interband_ε2": {"0.5 eV": 33, "0.75 eV": 29, "1 eV": 33, "1.25 eV": 41, "1.5 eV": 52, "2 eV": 40, "3 eV": 17, "5 eV": 7.3}, "plasmonic_quality_−ε1/ε2_at_633_nm": 0.22, "colour_CIELAB": {"L*": 87, "a*": -1, "b*": 0, "C*": 1}, "sunlight_absorbed_by_an_opaque_piece_percent": 32, "daylight_through_a_10_nm_film_percent": 9, "width_of_hyperbolic_range_eV": 0.0, "absorption_of_a_small_sphere_in_water_um2_per_um3": {"400 to 700 nm": 8.7, "700 to 1350 nm": 2.8}, "mean_interband_ε2_from_800_to_2500_nm": 37}, "ground_state": {"method": "r²SCAN", "program": "dft", "energy_above_hull_meV_per_atom": 11, "magnetic_order": "ferromagnetic"}, "notes_on_the_results": {"notes": ["The free electrons' plasma energy is 6.29 eV (6.8 across c and 5.2 along c). The plasmon is given for light polarised across c, where the crystal conducts best. That polarisation's ε₁ first rises through zero at 1.07 eV, but with an ε₂ of 31 that is too damped to count as a plasmon. The lowest zero that is sharp, or has little loss, is the plasmon at 14.15 eV.", "Up to 8 eV, the mean ε₂ of the transitions between bands has a local peak of 59 at 1.6 eV. For light polarised across c, the ε₂ of the transitions between bands is already over 1 at 0.3 eV, the lowest energy that is looked at, so no onset is given. A clear window, in which it stays under 1 just above the plasmon, is looked for only where the plasmon lies under 5 eV.", "At 633 nm, depending on the polarisation, it reflects 67% across c and 70% along c, a contrast of 3 points.", "The absorption of a small sphere of it in water has no strong, clear peak between 0.5 and 5 eV, but rises to 67 μm² per μm³ by 5 eV. The sphere's plasmon needs ε₁ near −3.5 and a small ε₂.", "From 0.65 eV to 1.07 eV, ε₁ is negative for one polarisation and positive for another. But to count as hyperbolic it has to be larger in size than ε₂ in both, and no such range is 0.05 eV wide. Within that stretch it comes nearest at 0.89 eV, where ε is −20 + 35i across c and 24 + 44i along c."]}, "run_times": {"this_property": ["r²SCAN single point with independent-particle optics (2 atoms, 10,000 k-points, 40 bands, k·p interpolation between the k-points, spin-polarised): 1.8 min on 4 vCPUs (AMD EPYC)."]}}